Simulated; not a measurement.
{"formula": "MgHgSe2", "space_group": "P3m1", "property": "point defect", "of": {"defect": "Li on Mg's site"}, "method": {"name": "DD-RSH-CAM supercell at one k-point, with the atoms held where r²SCAN+rVV10 left them after a search in PBEsol, and corrected for its size", "program": "VASP 6.6.1, with our DFT code for the band gap and the permittivities, and pydefect 0.10.1 for the correction", "known_error": "Four deep acceptors' levels were 0.4 to 1.2 eV deeper than measured."}, "notes": ["Charges from +1 to −1 were calculated, in a supercell of 48 atoms whose images lie 11.0 Å apart. There, at one mean-value k-point, away from Γ, VASP relaxed ten defect structures with PBEsol, and then, with r²SCAN+rVV10, the best at each charge that the defect held. A relaxation stops, often at its first step in the second functional, once it is predicted to gain under 4 meV more in the first or 8 meV in the second, and that gain is counted. One that runs out of steps may have up to 50 meV left. The size correction (after Kumagai and Oba) uses a static permittivity of 10.8 to 13.1 by axis.", "This Li has no valence electron left to give once the defect's charge is −1, so at +1 the further holes are on the host's atoms. Only the nearest neighbours are listed, so longer bonds may be left out.", "The remaining notes are on the crystal's structure and ground state.", "Without spin–orbit coupling, a narrow gap in r²SCAN+rVV10 of a compound of Sb, Te, Hg or Tl can be too wide as well as too narrow."], "caution": "Some of these results are doubtful; see the notes after them.", "values": {"host_band_gap_eV": 1.62, "stable_charges": [1, 0, -1], "transition_levels": [{"charges": "+1/0", "above_valence_band_eV": 0.02, "below_conduction_band_eV": 1.61}, {"charges": "0/-1", "above_valence_band_eV": 0.06, "below_conduction_band_eV": 1.56, "kind": "shallow acceptor"}]}, "structure": {"cell": {"a": 4.279, "c": 6.94}, "sites": [["Mg", "1a", 0, 0, 0], ["Hg", "1b", "1/3", "2/3", 0.4892], ["Se", "1a", 0, 0, 0.6283], ["Se", "1b", "1/3", "2/3", 0.106]], "relaxed_in": "r²SCAN+rVV10", "starting_structure": "a calculated one from the Open Quantum Materials Database"}, "ground_state": {"method": "r²SCAN+rVV10", "program": "our DFT code", "energy_above_hull_meV_per_atom": 38, "magnetic_order": "none"}, "notes_on_the_results": {"notes": ["VASP then ran DD-RSH-CAM on three of the defect's structures and on the perfect cell, with the atoms held. Those are the states that were stable in r²SCAN or might become so, and the hybrid hasn't tested any other charge. The valence-band top is the perfect cell's highest level, moved by r²SCAN's step from its k-point to the true top, and the gap of 1.6 eV is DD-RSH-CAM's by our DFT code. These values leave out spin–orbit coupling, which narrows the ground state's gap by 0.09 eV. DD-RSH-CAM's share of exact exchange falls from 100% at short range to 14% at long range, which is the inverse of the crystal's electronic permittivity, and is half way between at 0.4 Å.", "As the Fermi level rises through the gap, the defect's charge goes from +1 to 0, then −1. (+1/0) lies 0.02 eV above the valence-band top and 1.61 eV below the conduction-band bottom. (0/−1) is shallow: no deeper state of its hole was found, and a hydrogen-like model with a calculated band mass of 0.68 free-electron masses binds it by roughly 0.061 eV.", "Counting from the valence-band top, the study from r²SCAN+rVV10's energies, in HSE06's gap of 1.1 eV, has (0/−1) shallow, about 0.061 eV from the valence-band top by a hydrogen-like model.", "At a charge of −1, it has 4 Se at 2.53 Å, where Mg had 4 Se at 2.58 Å. At a charge of +1, it has 4 Se at 2.41 to 2.54 Å, where Mg had 4 Se at 2.58 Å, and lies 0.4 Å off the site, and 2 Se atoms have moved 1.0 Å off their sites, and two Se have formed a bond of 2.41 Å.", "In DD-RSH-CAM some of the charge is in a band at a charge of 0, so that state is left out.", "These further numbers aren't settled. A state at a charge of 0 isn't counted, since some of the charge is in a band. If it is counted, then by DD-RSH-CAM's own states, at +1, 0 and −1, (0/−1) lies 0.21 eV above the valence-band top. The energy of so spread a hole depends on the cell. At its one k-point, the perfect crystal's highest filled level lies 0.19 eV below the valence-band top, and the hole gains up to 0.24 eV by exchange with itself.", "A shallow level's depth isn't the hybrid's own, since the model takes its mass and permittivity from the study in r²SCAN. The level (+1/0) lies so near the valence-band top that the charge +1 may not be stable.", "Another form of this crystal is 3 meV per atom lower, so this one may be unstable to a distortion that this supercell can't hold."]}, "run_times": {"this_property": ["Our DFT code, r²SCAN DFPT permittivity and Born charges with their ground state (4 atoms, 450 k-points, further k-points of its own for the field's response): 24 s on 16 vCPUs (AMD EPYC).", "Our DFT code, RPA@r²SCAN dielectric matrix at one q-point with its ground state (4 atoms, 9 k-points, 988 empty bands, 150 eV screening cutoff): 17 s on 16 vCPUs (AMD EPYC).", "Our DFT code, DD-RSH-CAM single point (4 atoms, 196 k-points): 28 s on 16 vCPUs (AMD EPYC).", "Our DFT code, r²SCAN single point, 2 runs (4 atoms): 5 s (108 k-points) and 10 s (450 k-points) on 4 vCPUs (AMD EPYC).", "Our DFT code, r²SCAN single point with band energies, 2 runs (4 atoms, 243 k-points): 5 s (bands at 4 k-points) and 13 s (bands at 173 k-points) on 4 vCPUs (AMD EPYC).", "Our DFT code, HSE06 single point (4 atoms, 196 k-points): 22 s on 16 vCPUs (AMD EPYC).", "Our DFT code, r²SCAN single point with band energies (4 atoms, 240 k-points, bands at 4 k-points): 7 s on 4 vCPUs (AMD EPYC).", "Our DFT code, r²SCAN DFPT Γ-point phonons, permittivity and Born charges with their ground state (4 atoms, 450 k-points, further k-points of its own for the field's response): 26 s on 16 vCPUs (AMD EPYC).", "pydefect, finite-size charge corrections, 11 runs: 2 to 3 s each on 4 vCPUs, summing to 23 s.", "Its runs, timed or not, include those on the perfect crystal, and the semilocal search for the defect's structures."]}}